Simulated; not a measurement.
{"formula": "Ca3Y3MgSe8", "space_group": "R-3m", "property": "Bader charges", "method": {"name": "r²SCAN+rVV10, with Bader's analysis of the density", "program": "our DFT code", "known_error": "In our tests on over 100 crystals, our DFT code's and VASP's mean charges of an element differed by 0.01 e in the median, and by about 0.3 e at most, in perchlorates, where our DFT code's match a calculation with all the electrons."}, "notes": ["A Bader charge is not an oxidation state: in a salt it's usually smaller, and in an alloy it also counts how the atoms share the space.", "Our own script averages the atoms' charges, and gives any maximum of the density on a bond between two like atoms of a non-metal or metalloid to those atoms.", "Electrons between the atoms, as in an electride, count as an atom's unless the density has a maximum there."], "structure": {"cell": {"a": 8.12, "c": 20.27}, "sites": [["Ca", "9d", 0.5, 0, 0.5], ["Y", "9e", 0.5, 0, 0], ["Mg", "3a", 0, 0, 0], ["Se", "6c", 0, 0, 0.2515], ["Se", "18h", 0.1629, 0.8371, 0.0785]], "relaxed_in": "r²SCAN+rVV10", "starting_structure": "a calculated one from the Alexandria database"}, "values": {"mean_charges_e": {"Ca": 1.47, "Y": 1.9, "Mg": 1.69, "Se": -1.48}, "mean_basin_volumes_Å3": {"Ca": 13.7, "Y": 15.4, "Mg": 6.2, "Se": 36.5}}, "ground_state": {"method": "r²SCAN+rVV10", "program": "our DFT code", "energy_above_hull_meV_per_atom": 31, "magnetic_order": "none"}, "notes_on_the_results": {"notes": ["The remaining notes are on the crystal's structure and ground state.", "The ground state's Fermi level lies about 0.5 eV above a gap of about 1.6 eV, with 1 electron between them for every 15 atoms."]}, "run_times": {"this_property": ["Our DFT code, r²SCAN+rVV10 single point with Bader charges (15 atoms, 6×6×6 k-mesh): 22 s on 16 vCPUs (Intel Xeon)."]}}